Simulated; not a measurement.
{"formula": "Ag8SiS6", "space_group": "Pna2_1", "property": "relaxed structure and ground state", "method": {"name": "revPBE+D3", "program": "dft", "in_general": "The crystal is relaxed with density functional theory in a plane-wave PAW code, using revPBE+D3, with spin. That is revPBE, a GGA functional, with the D3(BJ) correction for dispersion forces. DFT starts from a learned potential's guess (PET-MAD or PET-OMat) where that lies near the starting structure, and from the starting structure too where the guess goes far. A few collinear magnetic orders are tried wherever a moment survives, and the relaxation keeps the starting symmetry unless such an order lowers it. All this is at 0 K, for perfectly ordered crystals, without zero-point energy, spin–orbit coupling or a Hubbard U."}, "values": {"volume_Å3_per_atom": 18.6, "density_g_per_cm3": 6.45, "formation_energy_eV_per_atom": -0.205, "band_gap_eV": 0.73, "least_direct_gap_eV": 0.73, "magnetic_order": "none"}, "structure": {"cell": {"a": 14.816, "b": 7.228, "c": 10.421}, "sites": [["Ag", "4a", 0.011, 0.0051, 0], ["Ag", "4a", 0.0591, 0.2228, 0.2304], ["Ag", "4a", 0.0686, 0.5947, 0.9037], ["Ag", "4a", 0.0901, 0.6027, 0.5904], ["Ag", "4a", 0.1374, 0.2678, 0.7643], ["Ag", "4a", 0.2172, 1.009, 0.9695], ["Ag", "4a", 0.2348, 0.8814, 0.5678], ["Ag", "4a", 0.2431, 0.6428, 0.7878], ["Si", "4a", 0.1235, 0.7233, 0.2421], ["S", "4a", 0.0044, 0.7186, 0.1284], ["S", "4a", 0.1164, 0.8556, 0.7535], ["S", "4a", 0.1243, 0.4894, 0.3658], ["S", "4a", 0.1103, 0.2832, -0.0009], ["S", "4a", 0.1299, 0.9602, 0.3652], ["S", "4a", 0.2355, 0.7306, 0.115]], "relaxed_in": "revPBE+D3", "starting_structure": "a measured one from the Crystallography Open Database", "before_relaxation": {"space_group": "Pna2_1", "cell": {"a": 15.024, "b": 7.428, "c": 10.533}, "sites": [["Ag", "4a", 0.0158, 0.0078, 0], ["Ag", "4a", 0.0637, 0.2269, 0.2363], ["Ag", "4a", 0.0714, 0.5629, 0.9174], ["Ag", "4a", 0.0784, 0.5937, 0.5898], ["Ag", "4a", 0.1269, 0.2193, 0.7771], ["Ag", "4a", 0.2237, 0.9933, 0.9751], ["Ag", "4a", 0.2279, 0.8862, 0.5801], ["Ag", "4a", 0.2399, 0.6138, 0.7905], ["Si", "4a", 0.1235, 0.7294, 0.2498], ["S", "4a", 0.01, 0.7291, 0.1302], ["S", "4a", 0.114, 0.811, 0.7609], ["S", "4a", 0.1222, 0.4943, 0.3654], ["S", "4a", 0.1227, 0.2663, 0.0009], ["S", "4a", 0.1277, 0.9569, 0.3667], ["S", "4a", 0.2358, 0.7335, 0.1281]]}}, "measured": ["Measured at an unlisted temperature: a = 15.024 Å, b = 7.428 Å and c = 10.533 Å (Zeitschrift für Naturforschung B 32, 373, 1977; COD 7209375). The relaxed volume is 5.1% smaller. In the measured cell, the relaxed fractional coordinates put the farthest atom 0.40 Å from its measured place. One Ag atom's 2 nearest Ag in the measured crystal lie at a mean of 3.07 Å, and in the relaxed one the same atoms lie at a mean of 2.91 Å. Either the calculation or the measurement may be at fault, since published coordinates are often much less sure than the cell."], "notes_on_the_results": {"notes": ["Relaxed Ag₈SiS₆: space group Pna2_1, 60 atoms in the primitive cell, 18.60 Å³ per atom, 6.45 g/cm³", "Neighbours: Ag1 has 5 S (3 at 2.47 to 2.53 and 2 at 3.19 to 3.40 Å) and 5 Ag at 2.96 to 3.42 Å [1 more S at 4.05 Å]. Ag2 has 4 S (1 at 2.56, 2 at 2.58 and 1 at 2.67 Å) and 4 Ag (2 at 2.93, 1 at 2.96 and 1 at 3.05 Å) [AgS₄ tetrahedron, angles 96 to 121°]. Ag3 has 4 S at 2.54 to 2.95 Å and 6 Ag at 2.87 to 3.37 Å [1 more S at 3.45 Å]. Ag4 has 4 S (2 at 2.53, 1 at 2.74 and 1 at 3.22 Å) and 8 Ag at 2.93 to 3.37 Å [1 more S at 3.54 Å]. Ag5 has 4 S (3 at 2.46 to 2.54 and 1 at 3.00 Å) and 4 Ag at 2.96 to 3.14 Å. Ag6 has 4 S (3 at 2.53 to 2.59 and 1 at 2.92 Å) and 5 Ag at 2.97 to 3.28 Å. Ag7 has 4 S at 2.51 to 2.68 Å and 3 Ag (1 at 2.87, 1 at 2.95 and 1 at 2.97 Å) [AgS₄, with angles of 92 to 144°]. Ag8 has 3 S (1 at 2.44, 1 at 2.45 and 1 at 3.29 Å, the nearest two 168° apart) and 6 Ag at 2.87 to 3.28 Å [2 more S at 3.47 to 3.50 Å]. Si has 4 S (1 at 2.12, 2 at 2.13 and 1 at 2.14 Å) [SiS₄ tetrahedron, angles 106 to 113°]. S1 and S5 have 1 Si at 2.13 to 2.14 Å and 4 Ag at 2.44 to 2.74 Å. S2 has 9 Ag at 2.45 to 3.40 Å. S3 has 1 Si at 2.13 Å and 5 Ag (3 at 2.53 to 2.59 and 2 at 2.95 to 3.29 Å). S4 has 7 Ag (6 at 2.48 to 2.56 and 1 at 3.22 Å). S6 has 1 Si at 2.12 Å and 3 Ag (1 at 2.46, 1 at 2.53 and 1 at 2.61 Å). The shortest Ag–Si distance is 3.56 Å.", "DFT ends in this structure both from the starting structure and from a learned potential's guess.", "Formation energy: −0.205 eV per atom, from fcc Ag (space group Fm-3m), Si (space group Fd-3m) and orthorhombic S₈ (space group Fddd).", "Magnetism: no moments survive from a start with parallel spins.", "Band gap (revPBE+D3): 0.73 eV, direct, at Γ."]}, "run_times": {"this_calculation": ["The learned potential PET-MAD, first guess at the structure, which DFT may not use (60 atoms): 17 s on 4 vCPUs (Intel Xeon).", "revPBE+D3 single point, 5 runs (60 atoms): from 44 s (36 k-points) to 57 s (48 k-points) on 16 vCPUs (AMD EPYC), summing to 4.1 min.", "revPBE+D3 relaxation, 2 runs (60 atoms): 39 s (12 k-points, 6 steps) and 93 s (16 k-points, 8 steps) on 16 vCPUs.", "revPBE+D3 single point with band energies, 2 runs (60 atoms, 24 k-points): 39 s (bands at 4 k-points) and 2.3 min (bands at 58 k-points) on 16 vCPUs (AMD EPYC).", "s-dftd3, D3 dispersion energies at several volumes (60 atoms): 1 s on 4 vCPUs (Intel Xeon).", "Together these used 2.5 vCPU-hours."]}}